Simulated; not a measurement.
{"material": "amorphous C₅₂Si₃₉B₉ at 2.034 g/cm³", "family": "covalent amorphous films", "design": {"base": "C", "second": "Si", "second_percent": 39, "third": "B", "third_percent": 9, "fourth": null, "fourth_percent": 0, "packing": 77}, "method": "VASP, version 6.6.1. Learned potentials (NEP89, and with Si also a NEP fitted to PBEsol) cool six melts of 100 to 155 atoms at the design's density, with springs that keep H₂, N₂ and O₂ from forming, and with Si also keep O from bonding to C or H. Each melt is cooled at four rates, and PET-MAD anneals the lowest in energy of those with no crystallites or stacked layers, so a design can end amorphous only because it was cooled faster. r²SCAN+rVV10 (PAW, one k-point) relaxes each glass's atoms at 0 K, and gives its stresses under strains of 1.5%, in which the potential proposes how the ions follow. Directions in which it slides are pinned, which can raise a modulus and lower κ, and a cell over 1.6 times as stiff as the median is left out. On four cells, r²SCAN gives the spectrum of independent electrons, whose empty bands are raised by HSE06's shift, and a finite field gives ε∞ and the Born charges, for κ. Where those miss their sum rule by over 0.015 e an atom the field is run again, and one that stays over 0.1 is left out. The index is from that ε∞, with the spectrum's dispersion. A cell has no ε∞ where its r²SCAN gap at the field's one k-point is under 0.25 eV, or where ε∞ differs by over 1.4 times between axes, is over 20, or lies far above its own spectrum's sum. Each cell's numbers of atoms are rounded so that it has an even number of electrons. The random starts are fixed, so a design always gives the same cells, and designs a point or two apart often share some.", "check_against_measurements": {"summary": "Against measurements on deposited films, at their measured densities, this method's mean error, and its root-mean-square error in a change, were: Young's modulus 15% high and 31% (9 cases, and 4 with no value); index 31% high and 76% (10 cases, and 7 with no value); dielectric constant κ 4% low and 23% (13 cases, and 1 with no value). Over amorphous materials of all sorts, they were 1% high and 2% for 50 bond lengths, and 1% high and 13% for 53 coordination numbers. The index did no better than predicting no change. No formation energy or thermal conductivity was compared.", "properties": {"Young's modulus": {"bar": "missed, with an error in a change of 31%, against a bar of 22% and 143% for predicting no change", "least_change_taken_as_resolved": "37%"}, "dielectric constant κ": {"bar": "missed, with an error in a change of 23%, against a bar of 15% and 40% for predicting no change", "least_change_taken_as_resolved": "27%"}, "mean bond length": {"bar": "missed, with an error in a change of 2.7% among films, against a bar of 2% and 22% for predicting no change", "least_change_taken_as_resolved": "4%"}, "mean coordination number": {"bar": "missed, with an error in a change of 13% (15% among films), against a bar of 10% and 69% for predicting no change", "least_change_taken_as_resolved": "17%"}}, "failed": {"refractive index": "an error in a change of 76%, against a bar of 3.5% and 18% for predicting no change"}}, "no_result": "Too few cells gave a relaxed glass. At this density 6 of the 6 melts ended with a large hole, or with no network that runs through the cell in all three directions, and are left out.", "run_times": ["melt and quenches on learned NEPs in LAMMPS, and an anneal on PET-MAD-S 1.6, 6 runs (96 to 103 atoms): 2,631 to 7,086 s each on 4 vCPUs (AMD EPYC, Intel Xeon)."]}